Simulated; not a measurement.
{"formula": "GaRuSbO6", "space_group": "P4_2nm", "property": "refractive index and optical absorption", "method": {"name": "r²SCAN by independent particles, moved to HSE06's gap, without excitons, local fields, phonons or spin–orbit coupling", "program": "dft", "known_error": "We have no test on magnets, and in our tests on 54 other crystals with direct gaps over 1.2 eV, it missed the refractive index measured below the gap by 3% on average."}, "notes": ["Spin–orbit coupling, which is left out, may change the gap and this spectrum.", "The onsets share the error of HSE06's gap. In our one test on a magnet of a 4d or 5d metal HSE06's gap was about 2 eV wider than the measured one, and in 44 magnetic insulators of 3d metals it missed by 0.7 eV on average.", "The remaining notes are on the crystal's structure and ground state.", "The magnetic orders were compared without spin–orbit coupling, which is strong on Ru, and can change which is lowest.", "r²SCAN can choose the wrong magnetic order, or give one to a crystal that really has none."], "caution": "Some of these results are doubtful; see the notes after them.", "structure": {"cell": {"a": 4.57, "c": 9.261}, "sites": [["Ga", "2a", 0, 0, 0], ["Ru", "2a", 0, 0, 0.3334], ["Sb", "2a", 0, 0, 0.6668], ["O", "4c", 0.1922, 0.1922, 0.1643], ["O", "4c", 0.1949, 0.1949, 0.4994], ["O", "4c", 0.1956, 0.1956, 0.8336]], "relaxed_in": "r²SCAN", "starting_structure": "a calculated one from the Alexandria database"}, "values": {"refractive_index_at_long_wavelengths": 2.26, "electronic_permittivity": 5.1, "refractive_index_at_589_nm": 2.37, "refractive_index_at_589_nm_by_polarisation": {"across c": 2.29, "along c": 2.51}, "birefringence_at_long_wavelengths": 0.192, "birefringence_at_589_nm": 0.224, "abbe_number": null, "onset_of_direct_absorption_at_1_per_μm_eV": 2.69, "onset_above_band_gap_eV": 0.36, "onset_of_direct_absorption_at_10_per_μm_eV": 3.29, "direct_absorption_at_589_nm_per_μm": 0, "efficiency_of_an_ideal_solar_cell_0.5_μm_thick_by_direct_absorption_percent": 8.7}, "ground_state": {"method": "r²SCAN", "program": "dft", "energy_above_hull_meV_per_atom": 8, "magnetic_order": "antiferromagnetic"}, "notes_on_the_results": {"notes": ["Every transition is moved up by 1.51 eV, which makes the least direct gap 2.44 eV, as in HSE06. The band gap in HSE06 is 2.33 eV, and without phonons nothing is absorbed between the two.", "The transition across r²SCAN's least direct gap is forbidden or nearly so: its Kane energy 2|p|²/m is under 0.01 eV. No transition at that point up to 3.0 eV higher has a mean Kane energy of 1 eV.", "Some polarisation reaches 1 per μm at 2.55 eV, and at 2.84 eV all of them do, a spread of 0.29 eV. By axis, it is first reached at 2.84 eV across c and 2.55 eV along c.", "Up to 9 eV, the mean ε₂, smoothed, has peaks of 1.7 at 3.4 eV, 6.1 at 4.8 eV and 5.2 at 7.5 eV.", "The mean index rises by 0.1208 from 656 to 486 nm, for an Abbe number of 11.3, which doesn't count, since the crystal absorbs at or near those wavelengths.", "Sunlight (AM1.5G) offers 8.5 mA/cm² above the band gap of 2.33 eV, of which a film 500 nm thick on a mirror, with no reflection at its front, absorbs 4.7. With only the radiative loss of a perfect absorber with that gap, a film's efficiency would be 8.7%. That is as uncertain as the absorption near the edge.", "The shift exceeds the gap that it corrects, so the strength of the absorption near the edge is uncertain. Where that absorption is strong, the index is uncertain too, even at long wavelengths. In a magnet one shift for all transitions is crude, and those within an ion's own shell, which colour many such crystals, are missing. If p, d or f levels of Sb form a band edge, spin–orbit coupling mixes them, which can brighten a weak or forbidden transition, though not one that parity forbids, and can shrink the spread between polarisations.", "The remaining notes are on the crystal's structure and ground state.", "Without a U, the gap in r²SCAN of a compound with moments on an open d shell can be several times too narrow."]}, "run_times": {"this_property": ["HSE06 single point with band energies (36 atoms, 32 k-points, bands at 4 k-points, spin-polarised): 5.2 min on 32 vCPUs (AMD EPYC).", "r²SCAN single point with independent-particle optics, 2 runs (36 atoms, 100 k-points, spin-polarised): 56 s (1 k-point for the optics, 64 empty bands) and 11 min (112 empty bands) on 16 vCPUs (AMD EPYC).", "Together these used 5.9 vCPU-hours."]}}